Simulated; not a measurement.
{"material": "amorphous SiO₂/largely crystalline HfO₂ with an oxide layer of 75% B and 25% Ga", "family": "dipole layers between amorphous silica and largely crystalline hafnia", "design": {"dopant": "B", "codopant": "Ga", "share": 25}, "added_cations_1e14_per_cm2": {"B": 5.44, "Ga": 1.81}, "method": "Learned potentials made this structure. NEP89 quenched the two films, and PET-MAD relaxed them, and then, with every mass set to 25 u, melted the middle of the stack at 5000 K, held it at 3200 K for 4.5 ps, cooled it to 1400 K in 9 ps and then to 100 K, and relaxed it. r²SCAN at 500 eV (PAW, Γ point, dipole correction) then relaxed it for up to 12 steps, towards 0.12 eV/Å. Atoms tagged 0 stayed where the potentials put them, and those tagged 2 moved as one body. The undoped stacks' and crystalline oxides' values were calculated beforehand in the DFT code, with the same PAW files. A threshold shift is the vacuum step of a blank, which is the same stack with a layer of HfO₂, less this stack's.", "check_against_measurements": "This method missed its check: for six elements, differences between mean shifts were 0.32 V off, where 0.25 was allowed and predicting no change gives 0.44. That supports a large change's direction, and not its size. The other quantities are unchecked. No measured shift was compared for B. No measured shift was compared for Ga.", "limits": "There is no silicon channel, gate metal or fixed charge, and the layer was put at the interface by hand. The potentials have no explicit long-range electrostatics. PET-MAD's energies favour large dipoles more than r²SCAN's do, so it probably exaggerates differences between layers. The slab's free faces can set its gap. The melt's height is fixed by an assumed volume for each oxide, which the added thickness mostly repeats.", "note": "This is one small glass. Its step scatters from glass to glass by 0.6 to 1.2 V, depending on the layer, so only the mean of many is a prediction. A state's shares are as the DFT code divides it among the atoms, and another division would give other shares.", "zero_of_the_shifts": "The blank only adds HfO₂ to HfO₂, which should shift nothing, yet its vacuum step lies 0.26 ± 0.05 V from that of the stack with no layer, for an unknown cause. So the zero of these shifts is unsure by about that much, and those from the blank were mostly more negative than the measured ones.", "threshold_shift_of_all_cells_V": {"mean": 0.026, "standard_error": 0.08, "cells": 128, "mean_from_the_stack_with_no_layer": 0.29}, "r2SCAN": {"vacuum_step_hafnia_less_silica_eV": -0.54, "slab_gap_eV": 4.063, "highest_filled_state_shares": {"O": 0.95, "Si": 0.0, "Hf": 0.05, "Ga": 0.0, "B": 0.0}, "lowest_empty_state_shares": {"O": 0.53, "Si": 0.09, "Hf": 0.11, "Ga": 0.27, "B": 0.01}, "threshold_shift_V": -1.079, "largest_force_left_eV_per_angstrom": 0.107, "dopants": {"B": {"effective_coordination_number": 3.1, "oxygen_bond_angstrom": 1.381, "share_of_its_oxygens_on_Si": 0.31, "share_of_its_oxygens_on_Hf": 0.56}, "Ga": {"effective_coordination_number": 3.2, "oxygen_bond_angstrom": 1.814, "share_of_its_oxygens_on_Si": 0.29, "share_of_its_oxygens_on_Hf": 0.71}}, "Si_O_Si_bridges": 42, "oxygens_on_one_Si": 12, "O_O_bonds": 0}, "structure_from_the_learned_potentials": {"cell_angstrom": [10.5, 10.5, 29.0], "elements": "O O O O O O Si Si O Si Si O Si Si O O O Si O O O O O Si O Si O O O O O O Si O O Si Si Si O Si O O O O Si O O O Si O O Si Si Si O Si O O O Si O Si O O O Si O O O Si O O O Hf O Hf O O Hf O O O O O Hf Hf O O O O O O Hf O Hf O O O O Hf O O O O O O Hf Hf Hf Hf O O Hf O O O Hf Hf O O O Hf O O O Hf Hf Hf O Hf O O O Hf Hf O O Hf O O O O O Hf O Ga B O O O Ga B O B O B O O O B O O O B", "tags": "01001011010111000000111110000110010111011001010100001110001000111111111121122112221212221211211211112221111212112222212221212222212112111211211111111111111111111111", "positions_angstrom": [[6.141, 8.973, 7.537], [0.22, 3.954, 12.35], [9.391, 1.949, 9.297], [10.166, 5.298, 6.491], [0.869, 7.893, 10.188], [6.963, 2.756, 8.65], [8.33, 3.199, 9.4], [3.904, 9.256, 13.334], [1.742, 6.793, 5.719], [4.748, 8.747, 10.619], [8.683, 5.002, 7.097], [8.709, 0.233, 11.312], [9.438, 4.024, 13.349], [2.997, 8.117, 15.982], [5.403, 3.307, 6.692], [3.148, 7.397, 7.896], [1.824, 9.548, 8.22], [3.17, 6.574, 6.491], [3.683, 3.306, 8.67], [4.172, 9.455, 9.286], [6.157, 9.443, 11.044], [8.515, 2.657, 13.226], [8.992, 7.43, 11.346], [3.298, 3.654, 10.26], [4.894, 7.19, 10.289], [0.199, 6.823, 6.241], [8.494, 9.266, 6.813], [4.538, 7.1, 5.763], [6.724, 8.22, 5.242], [3.208, 2.378, 11.312], [2.661, 5.003, 12.865], [7.877, 6.436, 6.876], [0.592, 8.653, 8.807], [1.931, 4.527, 10.44], [10.077, 9.801, 9.29], [9.042, 0.412, 9.724], [0.066, 7.792, 11.608], [7.195, 10.347, 11.897], [7.638, 0.006, 9.051], [7.853, 6.463, 11.998], [1.953, 8.957, 16.85], [3.407, 5.007, 6.743], [8.854, 4.558, 8.67], [0.75, 6.467, 12.201], [5.357, 8.448, 6.18], [6.114, 3.696, 12.87], [4.016, 9.436, 6.522], [3.678, 0.363, 13.167], [8.147, 7.855, 6.031], [7.968, 3.675, 6.412], [6.979, 1.038, 6.704], [7.304, 10.127, 7.525], [2.794, 1.622, 12.717], [5.507, 5.741, 10.133], [6.506, 1.3, 12.057], [4.506, 4.257, 7.658], [0.11, 7.644, 7.643], [5.345, 5.358, 8.572], [5.028, 5.742, 14.704], [3.329, 9.028, 7.971], [9.567, 7.525, 5.263], [6.842, 2.643, 7.04], [7.884, 3.34, 10.916], [9.605, 0.552, 14.936], [3.654, 8.754, 11.812], [7.214, 2.736, 12.257], [4.542, 4.602, 10.896], [5.366, 8.914, 13.828], [6.981, 5.784, 10.77], [1.368, 5.016, 11.931], [0.222, 9.055, 12.596], [1.235, 1.326, 12.874], [10.334, 3.52, 23.756], [5.097, 9.139, 18.74], [9.409, 8.701, 17.076], [10.332, 10.21, 22.231], [5.083, 9.092, 21.944], [6.791, 5.024, 20.163], [5.081, 6.144, 19.587], [5.082, 6.37, 21.744], [5.083, 3.84, 21.934], [6.831, 3.52, 23.754], [3.438, 2.557, 19.583], [8.582, 9.095, 21.938], [5.18, 1.64, 19.7], [6.832, 4.958, 22.225], [10.335, 6.326, 23.696], [10.33, 1.076, 23.708], [5.114, 0.711, 17.767], [1.582, 9.09, 21.939], [0.624, 7.799, 19.361], [3.317, 5.242, 20.122], [1.582, 7.618, 23.328], [3.694, 10.422, 19.98], [8.097, 9.808, 15.941], [8.584, 3.845, 21.942], [9.216, 9.629, 19.515], [8.583, 6.042, 18.278], [10.351, 5.04, 20.124], [5.967, 6.815, 16.03], [5.09, 1.119, 21.747], [8.583, 6.372, 21.742], [3.33, 8.766, 23.758], [6.929, 8.873, 17.539], [0.914, 0.524, 18.955], [8.559, 5.316, 12.91], [4.439, 4.497, 13.418], [1.583, 2.371, 23.333], [8.537, 4.195, 19.502], [5.082, 7.619, 23.331], [9.571, 2.529, 19.598], [7.736, 5.82, 16.037], [10.335, 4.956, 22.225], [3.333, 6.323, 23.7], [1.587, 6.367, 21.742], [10.331, 8.767, 23.755], [3.332, 10.204, 22.23], [8.211, 8.031, 18.816], [6.832, 6.326, 23.699], [6.833, 8.768, 23.757], [8.584, 1.125, 21.747], [0.527, 9.292, 18.15], [1.584, 3.838, 21.938], [2.504, 1.825, 15.916], [3.334, 3.517, 23.755], [3.334, 4.956, 22.225], [8.582, 7.622, 23.326], [5.084, 2.372, 23.329], [3.335, 1.075, 23.699], [8.398, 1.017, 19.386], [1.579, 1.118, 21.75], [1.522, 5.553, 17.719], [4.864, 2.063, 15.741], [6.833, 10.21, 22.232], [9.496, 2.458, 16.233], [2.658, 6.518, 15.879], [0.703, 2.753, 17.039], [8.583, 2.372, 23.333], [6.518, 0.493, 15.817], [6.543, 10.467, 19.984], [6.837, 1.078, 23.707], [6.807, 7.313, 12.852], [6.412, 7.802, 19.696], [1.498, 6.067, 19.604], [6.951, 2.536, 19.405], [2.242, 1.253, 19.82], [1.86, 2.961, 16.381], [8.518, 3.938, 17.356], [2.444, 4.165, 16.053], [9.878, 3.885, 14.883], [10.449, 0.139, 13.368], [5.512, 1.052, 16.481], [8.631, 0.951, 17.359], [6.737, 8.478, 13.707], [5.524, 5.883, 17.69], [3.638, 2.144, 15.238], [4.507, 8.323, 16.609], [3.466, 2.671, 13.918], [7.234, 8.2, 15.049], [8.278, 5.313, 17.115], [3.844, 7.72, 19.21], [7.59, 9.614, 13.274], [2.888, 8.665, 14.437], [2.188, 5.443, 16.569]]}, "structure_after_r2SCAN": {"cell_angstrom": [10.5, 10.5, 29.0], "elements": "O O O O O O Si Si O Si Si O Si Si O O O Si O O O O O Si O Si O O O O O O Si O O Si Si Si O Si O O O O Si O O O Si O O Si Si Si O Si O O O Si O Si O O O Si O O O Si O O O Hf O Hf O O Hf O O O O O Hf Hf O O O O O O Hf O Hf O O O O Hf O O O O O O Hf Hf Hf Hf O O Hf O O O Hf Hf O O O Hf O O O Hf Hf Hf O Hf O O O Hf Hf O O Hf O O O O O Hf O Ga B O O O Ga B O B O B O O O B O O O B", "tags": "01001011010111000000111110000110010111011001010100001110001000111111111121122112221212221211211211112221111212112222212221212222212112111211211111111111111111111111", "positions_angstrom": [[6.141, 8.973, 7.537], [0.271, 3.898, 12.358], [9.391, 1.949, 9.297], [10.166, 5.298, 6.491], [0.927, 7.885, 10.167], [6.963, 2.756, 8.65], [8.333, 3.194, 9.401], [4.015, 9.215, 13.338], [1.742, 6.793, 5.719], [4.78, 8.749, 10.613], [8.683, 5.002, 7.097], [8.702, 0.234, 11.296], [9.5, 3.965, 13.372], [3.018, 8.087, 15.942], [5.403, 3.307, 6.692], [3.148, 7.397, 7.896], [1.824, 9.548, 8.22], [3.17, 6.574, 6.491], [3.683, 3.306, 8.67], [4.172, 9.455, 9.286], [6.155, 9.487, 11.045], [8.574, 2.615, 13.21], [9.091, 7.365, 11.319], [3.367, 3.642, 10.279], [4.992, 7.208, 10.257], [0.199, 6.823, 6.241], [8.494, 9.266, 6.813], [4.538, 7.1, 5.763], [6.724, 8.22, 5.242], [3.35, 2.361, 11.32], [2.701, 4.897, 12.9], [7.877, 6.436, 6.876], [0.592, 8.653, 8.807], [1.986, 4.482, 10.458], [10.077, 9.801, 9.29], [9.041, 0.412, 9.727], [0.153, 7.747, 11.599], [7.212, 10.36, 11.912], [7.638, 0.006, 9.051], [7.944, 6.407, 11.968], [1.972, 8.892, 16.833], [3.407, 5.007, 6.743], [8.854, 4.558, 8.67], [0.855, 6.429, 12.184], [5.357, 8.448, 6.18], [6.208, 3.744, 12.897], [4.016, 9.436, 6.522], [3.93, 0.33, 13.117], [8.147, 7.855, 6.031], [7.968, 3.675, 6.412], [6.979, 1.038, 6.704], [7.304, 10.127, 7.525], [3.026, 1.598, 12.743], [5.57, 5.744, 10.126], [6.527, 1.313, 12.097], [4.506, 4.257, 7.658], [0.11, 7.644, 7.643], [5.345, 5.358, 8.572], [5.084, 5.822, 14.675], [3.329, 9.028, 7.971], [9.567, 7.525, 5.263], [6.842, 2.643, 7.04], [7.894, 3.324, 10.914], [9.781, 0.457, 14.95], [3.708, 8.694, 11.828], [7.259, 2.735, 12.278], [4.598, 4.625, 10.902], [5.429, 8.754, 13.874], [7.059, 5.752, 10.729], [1.425, 4.953, 11.952], [0.296, 9.02, 12.573], [1.476, 1.265, 12.954], [10.432, 3.282, 23.708], [5.11, 8.942, 18.71], [9.459, 8.533, 17.064], [10.43, 9.972, 22.182], [5.181, 8.854, 21.895], [6.868, 4.823, 20.11], [5.159, 5.937, 19.542], [5.18, 6.132, 21.696], [5.181, 3.602, 21.886], [6.928, 3.282, 23.705], [3.546, 2.344, 19.574], [8.68, 8.857, 21.89], [5.293, 1.448, 19.678], [6.93, 4.72, 22.176], [10.433, 6.088, 23.648], [10.428, 0.838, 23.659], [5.192, 0.552, 17.742], [1.679, 8.852, 21.891], [0.724, 7.642, 19.373], [3.413, 5.014, 20.068], [1.68, 7.38, 23.28], [3.775, 10.205, 19.922], [8.226, 9.679, 15.908], [8.681, 3.607, 21.894], [9.268, 9.444, 19.482], [8.644, 5.894, 18.256], [10.471, 4.857, 20.063], [6.068, 6.81, 16.05], [5.188, 0.881, 21.698], [8.68, 6.134, 21.693], [3.427, 8.528, 23.71], [6.956, 8.62, 17.446], [0.97, 0.358, 18.946], [8.646, 5.275, 12.908], [4.526, 4.545, 13.422], [1.68, 2.133, 23.284], [8.644, 4.039, 19.472], [5.18, 7.381, 23.282], [9.676, 2.368, 19.512], [7.781, 5.686, 16.019], [10.432, 4.718, 22.176], [3.431, 6.085, 23.652], [1.685, 6.129, 21.694], [10.429, 8.529, 23.707], [3.43, 9.966, 22.182], [8.235, 7.862, 18.783], [6.93, 6.088, 23.651], [6.931, 8.53, 23.708], [8.681, 0.887, 21.699], [0.561, 9.123, 18.168], [1.682, 3.6, 21.89], [2.719, 1.812, 15.914], [3.432, 3.279, 23.707], [3.431, 4.718, 22.177], [8.68, 7.384, 23.278], [5.182, 2.134, 23.281], [3.433, 0.837, 23.651], [8.497, 0.853, 19.368], [1.676, 0.88, 21.701], [1.635, 5.508, 17.647], [5.085, 2.008, 15.772], [6.931, 9.972, 22.183], [9.65, 2.347, 16.281], [2.643, 6.51, 15.749], [0.881, 2.704, 17.006], [8.681, 2.134, 23.285], [6.625, 0.321, 15.822], [6.636, 10.266, 19.924], [6.935, 0.84, 23.659], [6.883, 7.278, 12.771], [6.448, 7.623, 19.658], [1.618, 5.907, 19.563], [7.057, 2.351, 19.376], [2.332, 1.059, 19.785], [2.027, 2.934, 16.333], [8.602, 3.803, 17.321], [2.564, 4.15, 15.96], [9.954, 3.768, 14.896], [10.727, 0.06, 13.459], [5.644, 0.92, 16.491], [8.756, 0.794, 17.328], [6.824, 8.4, 13.678], [5.574, 5.769, 17.627], [3.867, 2.111, 15.256], [4.511, 8.244, 16.609], [3.707, 2.63, 13.928], [7.399, 8.078, 14.969], [8.338, 5.177, 17.088], [3.879, 7.503, 19.192], [7.606, 9.588, 13.261], [2.931, 8.742, 14.433], [2.26, 5.42, 16.473]]}, "run_times": ["melt and quench of 2 cells with the learned potential PET-MAD, 64 runs (164 atoms): 2,203 to 5,410 s each on 4 vCPUs (AMD EPYC, Intel Xeon).", "r²SCAN relaxation, 128 runs (164 atoms): 99 to 746 s each on 16 vCPUs (AMD EPYC, Intel Xeon).", "HSE06 single point, 4 runs (164 atoms): 382 to 985 s each on 16 vCPUs (AMD EPYC, Intel Xeon)."]}